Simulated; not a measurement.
{"formula": "Ni2F5", "space_group": "C2/m", "property": "magnetic ground state among collinear orders", "method": {"name": "r²SCAN+U (U = 2.4 eV on Ni)", "program": "dft", "known_error": "On oxides and halides with a U in our tests, it told rightly whether a magnet has a net moment or is an antiferromagnet in 158 of 184, missed measured ordered moments by 0.3 μB on average, and gave an order to 10 of 11 that really have none. Its competing phases and elements may have used any of our builds. Put on one zero, their energies agreed within 0.13 meV per atom in nine of ten, but about one magnetic run in fifty ended in another state."}, "notes": ["The moments are spins alone, and a site's is that within a sphere whose radius is about 0.4 of its atom's shortest bond.", "A label such as Ni1 counts that element's sites, in the structure's order.", "The polarisation is averaged over about 0.1 eV."], "caution": "Some of these results are doubtful; see the notes after them.", "structure": {"cell": {"a": 9.138, "b": 3.576, "c": 6.198, "beta": 128.13}, "sites": [["Ni", "2a", 0, 0, 0], ["Ni", "2d", 0, 0.5, 0.5], ["F", "2b", 0, 0.5, 0], ["F", "4i", 0.0449, 0, 0.3536], ["F", "4i", 0.2492, 0, 0.1755]], "relaxed_in": "r²SCAN+U (U = 2.4 eV on Ni)", "starting_structure": "a calculated one from the Open Quantum Materials Database"}, "values": {"magnetic_order": "ferromagnetic", "kind_of_order_is_decided_in_this_method": false, "net_moment_μB_per_formula_unit": 3.0, "magnetisation_T": 0.44, "site_moments_μB": {"Ni1": 1.11, "Ni2": 1.68, "F3": -0.03, "F2": 0.06}, "spin_polarisation_at_fermi_level_percent": 100, "whole_band_gap_of_the_insulating_spin_eV": 2.95, "list_of_orders": [{"order": "parallel spins", "energy_meV_per_magnetic_atom": 0}, {"order": "spins opposed in none of the Ni1–Ni1 pairs at 3.58 Å, all of the Ni1–Ni2 pairs at 3.58 Å, none at 3.60 Å and all of the Ni1–Ni1 pairs at 4.90 Å", "energy_meV_per_magnetic_atom": 2.6}, {"order": "spins opposed in half of the Ni1–Ni1 pairs at 3.58 Å, 1/4 of the Ni1–Ni2 pairs at 3.58 Å, none at 3.60 Å and 1/4 of the Ni1–Ni1 pairs at 4.90 Å", "energy_meV_per_magnetic_atom": 12.8}, {"order": "spins opposed in all of the Ni1–Ni1 pairs at 3.58 Å, half of the Ni1–Ni2 pairs at 3.58 Å, all at 3.60 Å and half of the Ni1–Ni1 pairs at 4.90 Å", "energy_meV_per_magnetic_atom": 39}]}, "ground_state": {"method": "r²SCAN+U", "program": "dft", "energy_above_hull_meV_per_atom": 99}, "notes_on_the_results": {"notes": ["By their coarse meshes of k-points, the list's energies can be several meV off.", "The crystal's relaxation began in space group P-1 with 7 atoms in the primitive cell, and ended within 0.03 Å of the higher symmetry of space group C2/m.", "The magnetic order is undecided, since the lowest states are too close to rank with confidence. The values are for one of them. The pairs that F bridges at over 140° are Ni–F–Ni at 3.58 Å (180°) and 3.60 Å (152°).", "This is the lowest state found from 17 collinear starts. The list's distances and energies, per Ni, are from rougher runs with fewer k-points, on the structure relaxed from parallel spins. The list leaves out further states, from +16.6 up.", "The electrons with a U may settle in several states, and this is the lowest that a search found in this cell. A run that starts from free atoms' orbitals, with high parallel spins, ends instead in an insulator with moments of 2.2 μB. That lies 35 meV per atom above the lowest state that a search of the orbitals finds, with both on a starting guess that a learned potential had relaxed and DFT hadn't.", "It is a half-metal, with its gap in the minority spin.", "The crystal comes out as a metal with its U, which suits insulators: a U favours moments, and an order of charges or orbitals that would open a gap can be missed."]}}